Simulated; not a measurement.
{"formula": "Ba6PtS", "space_group": "R-3", "property": "relaxed structure and formation energy", "method": {"name": "r²SCAN", "program": "our DFT code", "known_error": "On alloys and other crystals with few anions or none in our tests, it missed measured formation enthalpies by 0.05 eV per atom and volumes by 1.5% on average. Its competing phases and elements may have used any of our builds. Put on one zero, their energies agreed within 0.13 meV per atom in nine of ten, but about one magnetic run in fifty ended in another state."}, "notes": ["A learned potential took the relaxation's first steps, and DFT finished it. No distortion of lower symmetry was looked for, except any that an order of spins or orbitals brings, so the crystal may be unstable against one.", "In our tests the cohesive energies of 22 transition metals missed by 0.4 eV per atom on average, and a compound carries its elements' errors in proportion.", "The states at the Fermi level are averaged over about 0.1 eV.", "The formation energy is relative to bcc Ba, fcc Pt and orthorhombic S₈."], "structure": {"cell": {"a": 7.915, "c": 22.496}, "sites": [["Ba", "18f", 0.0004, 0.3499, 0.7482], ["Pt", "3a", 0, 0, 0], ["S", "3b", 0, 0, 0.5]], "relaxed_in": "r²SCAN", "before_relaxation": {"source": "a calculated one from the Alexandria database", "space_group": "R-3", "cell": {"a": 7.898, "c": 22.541}, "sites": [["Ba", "18f", 0.0015, 0.346, 0.7491], ["Pt", "3a", 0, 0, 0], ["S", "3b", 0, 0, 0.5]]}}, "values": {"formation_energy_eV_per_atom": -0.833, "cohesive_energy_eV_per_atom": 3.44, "band_gap_eV": 0.0, "states_at_fermi_level_per_eV_per_atom": 0.39, "unenhanced_sommerfeld_coefficient_mJ_per_K2_per_mol_of_atoms": 0.92, "density_g_per_cm3": 4.29, "volume_Å3_per_atom": 50.86, "magnetic_order": "ferrimagnetic", "kind_of_order_is_decided_in_this_method": false, "net_moment_μB_per_formula_unit": 0.07, "formation_energy_with_spin_orbit_eV_per_atom": -0.817, "band_gap_with_spin_orbit_eV": 0.0, "states_at_fermi_level_with_spin_orbit_per_eV_per_atom": 0.4, "dimensions_of_bonding": 3, "is_polar": false, "nearest_neighbours_Å": {"Ba–Pt": 3.16, "Ba–S": 3.21}, "neighbours": {"Ba": "1 Pt at 3.16 Å and 1 S at 3.21 Å (Pt–Ba–S 136°)", "Pt": "6 Ba at 3.16 Å [octahedron]", "S": "6 Ba at 3.21 Å [SBa₆ octahedron]"}, "energy_above_hull_meV_per_atom": null}, "notes_on_the_results": {"notes": ["The energy above the hull has no value, since the competing phases weren't searched for spins that no one atom holds, which could lower them too. Nor were the elements, so the formation energy may be too low.", "The values with spin–orbit coupling rest on a further run, with no atom moved and the spins started along c. All the others leave it out. In our tests on six compounds, our DFT code and VASP differed by 0.01 eV per atom on average in the coupling's effect on the formation energy. The coupling's change in the states at the Fermi level is only rough, above all near a band's edge, since its tetrahedra aren't corrected for the bands' curvature.", "The magnetic order is undecided, since the lowest states are too close to rank with confidence. The spin density's absolute value adds up to 3.01 μB per formula unit, and the moments within atomic spheres, without their signs, to 0.14. Before it's relaxed, this state lies 18.1 meV per atom below the one without spin. DFT often gives a metal weak moments that the real one lacks, so this one's may not be real.", "The lowest antiferromagnetic state lies 2.7 meV per atom above this one, with the full k-points and before either is relaxed."]}, "run_times": {"relaxation_and_ground_state": ["The learned potential PET-MAD, first guess at the structure, which DFT may not use (8 atoms): 12 s on 4 vCPUs (AMD EPYC).", "Our DFT code, r²SCAN single point, 3 runs (8 atoms): from 10 s (98 k-points, light settings) to 28 s (98 k-points, spin-polarised, light settings) on 4 vCPUs (AMD EPYC), summing to 58 s.", "Our DFT code, r²SCAN relaxation, 2 runs (8 atoms): 19 s (245 k-points, 6 steps) and 29 s (100 k-points, spin-polarised, 5 steps) on 16 vCPUs (AMD EPYC).", "Our DFT code, r²SCAN single point, 14 runs: from 9 s (8 atoms, 4×4×4 k-mesh, light settings) to 6.7 min (16 atoms, 32 k-points, spin-polarised, light settings) on 4 vCPUs (Intel Xeon), summing to 33 min.", "Our DFT code, r²SCAN single point (16 atoms, 200 k-points, spin-polarised): 6.9 min on 16 vCPUs (Intel Xeon).", "Our DFT code, r²SCAN relaxation (8 atoms, 100 k-points, spin-polarised, 5 steps): 75 s on 4 vCPUs (Intel Xeon).", "Our DFT code, r²SCAN relaxation (8 atoms, 400 k-points, spin-polarised, 3 steps): 2.1 min on 16 vCPUs (Intel Xeon).", "Our DFT code, r²SCAN single point with band energies (8 atoms, 400 k-points, bands at 112 k-points, spin-polarised): 4.3 min on 4 vCPUs (Intel Xeon).", "Our DFT code, r²SCAN single point with density of states (8 atoms, 4×4×4 k-mesh, 8×8×8 k-mesh for the density of states, spin-polarised): 64 s on 4 vCPUs (Intel Xeon).", "Our DFT code, r²SCAN+SOC single point with density of states (8 atoms, 4×4×4 k-mesh, 8×8×8 k-mesh for the density of states): 27 min on 4 vCPUs (Intel Xeon).", "Together these used 7.1 vCPU-hours."]}}